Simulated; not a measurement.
{"formula": "FeCrO2Br2", "space_group": "Pmm2", "property": "magnetic ground state among collinear orders", "method": {"name": "r²SCAN+U+rVV10 (U = 2.5 eV on Fe and 1 eV on Cr)", "program": "dft", "known_error": "On oxides and halides with a U in our tests, it told rightly whether a magnet has a net moment or is an antiferromagnet in 158 of 184, missed measured ordered moments by 0.3 μB on average, and gave an order to 10 of 11 that really have none. Its competing phases and elements may have used any of our builds. Put on one zero, their energies agreed within 0.13 meV per atom in nine of ten, but about one magnetic run in fifty ended in another state."}, "notes": ["The moments are spins alone, and a site's is that within a sphere whose radius is about 0.4 of its atom's shortest bond.", "A label such as O2 counts that element's sites, in the structure's order.", "In our tests on oxides, the gap in r²SCAN with a U missed measured ones by 0.5 eV on average, and was about as often too wide as too narrow."], "caution": "Some of these results are doubtful; see the notes after them.", "structure": {"cell": {"a": 3.342, "b": 3.839, "c": 8.292}, "sites": [["Fe", "1a", 0, 0, 0], ["Cr", "1d", 0.5, 0.5, 0.2043], ["O", "1b", 0, 0.5, 0.0593], ["O", "1c", 0.5, 0, 0.1507], ["Br", "1b", 0, 0.5, 0.4247], ["Br", "1c", 0.5, 0, 0.7726]], "relaxed_in": "r²SCAN+U+rVV10 (U = 2.5 eV on Fe and 1 eV on Cr)", "starting_structure": "a calculated one from the Open Quantum Materials Database"}, "values": {"magnetic_order": "ferrimagnetic", "kind_of_order_is_decided_in_this_method": true, "net_moment_μB_per_formula_unit": 3.0, "magnetisation_T": 0.33, "site_moments_μB": {"Fe": [3.88, -3.88], "Cr": 2.45, "O2": [0.21, -0.21], "Br2": [0.19, -0.19]}, "list_of_orders": [{"order": "the ground state's order (spins opposed in half of the Cr–Fe pairs at 3.06 Å, none of the Fe–Fe pairs at 3.34 Å, none of the Cr–Cr pairs at 3.34 Å, all of the Fe–Fe pairs at 3.85 Å and none of the Cr–Cr pairs at 3.85 Å)", "energy_meV_per_magnetic_atom": -54}, {"order": "spins opposed in half of the Cr–Fe pairs at 3.06 Å, all of the Fe–Fe pairs at 3.34 Å, none of the Cr–Cr pairs at 3.34 Å, all of the Fe–Fe pairs at 3.85 Å and none of the Cr–Cr pairs at 3.85 Å", "energy_meV_per_magnetic_atom": -52}, {"order": "spins opposed in half of the Cr–Fe pairs at 3.06 Å, none of the Fe–Fe pairs at 3.34 Å, all of the Cr–Cr pairs at 3.34 Å, all of the Fe–Fe pairs at 3.85 Å and none of the Cr–Cr pairs at 3.85 Å", "energy_meV_per_magnetic_atom": -51}, {"order": "spins opposed in half of the Cr–Fe pairs at 3.06 Å, none of the Fe–Fe pairs at 3.34 Å, none of the Cr–Cr pairs at 3.34 Å, all of the Fe–Fe pairs at 3.85 Å and all of the Cr–Cr pairs at 3.85 Å", "energy_meV_per_magnetic_atom": -44}, {"order": "Cr opposed to Fe (spins opposed in all of the Cr–Fe pairs at 3.06 Å, none of the Fe–Fe pairs at 3.34 Å, none of the Cr–Cr pairs at 3.34 Å, none of the Fe–Fe pairs at 3.85 Å and none of the Cr–Cr pairs at 3.85 Å)", "energy_meV_per_magnetic_atom": -14.0}, {"order": "parallel spins", "energy_meV_per_magnetic_atom": 0}]}, "ground_state": {"method": "r²SCAN+U+rVV10", "program": "dft", "energy_above_hull_meV_per_atom": 61}, "notes_on_the_results": {"notes": ["By their coarse meshes of k-points, the list's energies can be several meV off.", "Spins are opposed in half of the Cr–Fe pairs at 3.06 Å and in none of the Cr–Cr pairs at 3.34 Å. The pairs that O bridges at over 140° are Cr–O–Cr at 3.84 Å (154°), all parallel; and Fe–O–Fe at 3.84 Å (151°), all opposed.", "This is the lowest state found from 11 collinear starts. The list's distances and energies, per Fe or Cr atom, are from rougher runs with fewer k-points, on the structure relaxed from parallel spins. With the two compared states relaxed and with the full k-points, this state lies 55 meV per Fe or Cr atom below parallel spins. The list leaves out further states, from −39 up."]}}